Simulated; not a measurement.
{"material": "amorphous SiO₂/largely crystalline HfO₂ with an oxide layer of 75% Y and 25% Eu", "family": "dipole layers between amorphous silica and largely crystalline hafnia", "design": {"dopant": "Y", "codopant": "Eu", "share": 25}, "added_cations_1e14_per_cm2": {"Eu": 1.81, "Y": 5.44}, "method": "Learned potentials made this structure. NEP89 quenched the two films, and PET-MAD relaxed them, and then, with every mass set to 25 u, melted the middle of the stack at 5000 K, held it at 3200 K for 4.5 ps, cooled it to 1400 K in 9 ps and then to 100 K, and relaxed it. r²SCAN in VASP at 420 eV (PAW, Γ point, dipole correction) then relaxed it for up to 12 steps, towards 0.12 eV/Å. Atoms tagged 0 stayed where the potentials put them, and those tagged 2 moved as one body. A threshold shift is the vacuum step of a blank, which is the same stack with a layer of HfO₂, less this stack's. The learned potential is poor for open 4f shells, so it melted Y in place of Eu, and only the DFT relaxation tells the two apart. There Eu is trivalent, with its 4f electrons held in the core, so their levels are left out of the gap. Our DFT code has no PAW file of Eu, Gd or Yb with 4f in the core, so VASP calculated these cells. The undoped ones are our DFT code's.", "check_against_measurements": "This method missed its check: for six elements, differences between mean shifts were 0.32 V off, where 0.25 was allowed and predicting no change gives 0.44. That supports a large change's direction, and not its size. The other quantities are unchecked. No measured shift was compared for Eu. Measured with Y alone, in other stacks: −0.14 V for 0.1 nm of its oxide, and −0.22 V for 0.7 nm (Zheng et al., IEEE Transactions on Electron Devices, 2022).", "limits": "There is no silicon channel, gate metal or fixed charge, and the layer was put at the interface by hand. The potentials have no explicit long-range electrostatics. PET-MAD's energies favour large dipoles more than r²SCAN's do, so it probably exaggerates differences between layers. The slab's free faces can set its gap. The melt's height is fixed by an assumed volume for each oxide, which the added thickness mostly repeats.", "note": "This is one small glass. Its step scatters from glass to glass by 0.6 to 1.2 V, depending on the layer, so only the mean of many is a prediction. A state's shares are of its weight inside VASP's PAW spheres, and another division would give other shares.", "zero_of_the_shifts": "The blank only adds HfO₂ to HfO₂, which should shift nothing, yet its vacuum step lies 0.26 ± 0.05 V from that of the stack with no layer, for an unknown cause. So the zero of these shifts is unsure by about that much, and those from the blank were mostly more negative than the measured ones.", "threshold_shift_of_all_cells_V": {"mean": -0.601, "standard_error": 0.073, "cells": 128, "mean_from_the_stack_with_no_layer": -0.336}, "r2SCAN": {"vacuum_step_hafnia_less_silica_eV": -1.284, "slab_gap_eV": 4.102, "highest_filled_state_shares": {"O": 0.91, "Si": 0.0, "Hf": 0.07, "Y": 0.03, "Eu": 0.0}, "lowest_empty_state_shares": {"O": 0.2, "Si": 0.03, "Hf": 0.06, "Y": 0.65, "Eu": 0.07}, "threshold_shift_V": -0.006, "largest_force_left_eV_per_angstrom": 0.298, "dopants": {"Eu": {"effective_coordination_number": 5.73, "oxygen_bond_angstrom": 2.323, "share_of_its_oxygens_on_Si": 0.42, "share_of_its_oxygens_on_Hf": 0.75}, "Y": {"effective_coordination_number": 5.44, "oxygen_bond_angstrom": 2.263, "share_of_its_oxygens_on_Si": 0.56, "share_of_its_oxygens_on_Hf": 0.48}}, "Si_O_Si_bridges": 40, "oxygens_on_one_Si": 16, "O_O_bonds": 0}, "structure_from_the_learned_potentials": {"cell_angstrom": [10.5, 10.5, 29.0], "elements": "O Si O Si O O O Si Si Si Si O O O O O O O Si O O O O O O O O Si Si O O O Si Si Si Si O O O O O Si O Si Si O O Si O O O Si Si Si O O Si O O O O O O O O O O Si Si O O Si O O O Hf Hf O O O O Hf Hf O O Hf O O O Hf Hf O Hf O O O O O O Hf Hf Hf O Hf Hf O O O O O O O O O Hf Hf Hf O O O O Hf Hf O O O Hf O O Hf O Hf Hf O Hf O O O O Hf O O O O O Y O Eu O O O O O Eu Y O O O Y O Y Y O Y", "tags": "00011100100010000111001100100010110000110000111000011111110011111011111012211122112222122111112111222211121111111112222122222211112121212212222211111111111111111111", "positions_angstrom": [[5.39, 8.342, 5.733], [2.246, 3.444, 5.817], [2.34, 6.485, 7.801], [3.475, 8.903, 10.881], [8.778, 2.0, 9.479], [1.95, 6.478, 13.717], [1.194, 2.421, 5.1], [0.856, 8.887, 6.316], [7.939, 3.419, 9.558], [4.861, 2.137, 6.432], [2.404, 6.354, 6.172], [0.125, 1.775, 7.425], [0.046, 0.031, 9.878], [1.341, 10.381, 5.878], [5.27, 7.155, 8.049], [6.27, 3.005, 6.444], [5.158, 4.375, 8.292], [4.124, 3.434, 10.624], [1.375, 0.741, 10.488], [6.021, 9.384, 18.212], [3.773, 2.955, 5.525], [7.704, 4.504, 8.327], [8.078, 10.106, 10.574], [0.506, 5.278, 11.604], [3.962, 6.274, 5.803], [1.108, 8.76, 7.913], [2.42, 7.852, 10.079], [6.443, 4.4, 7.296], [5.823, 9.786, 6.347], [7.312, 9.922, 5.758], [7.035, 7.986, 12.244], [1.628, 7.661, 5.577], [2.091, 0.022, 15.034], [1.366, 2.234, 13.19], [0.986, 2.712, 8.405], [5.941, 8.342, 8.904], [6.418, 5.698, 6.304], [5.719, 9.681, 7.976], [2.694, 10.32, 10.613], [9.511, 8.069, 11.477], [4.353, 1.982, 7.983], [0.433, 1.247, 5.921], [5.031, 0.62, 5.873], [8.786, 10.09, 6.311], [8.033, 8.499, 11.032], [4.9, 8.727, 10.156], [3.164, 8.364, 12.321], [1.553, 7.498, 8.815], [9.752, 8.802, 6.048], [9.444, 0.815, 5.459], [1.853, 4.984, 5.482], [8.109, 5.656, 15.83], [10.292, 5.056, 10.178], [2.062, 7.588, 14.899], [0.923, 1.427, 11.878], [2.358, 1.189, 13.97], [6.471, 7.363, 13.648], [0.093, 2.611, 14.106], [0.121, 3.906, 9.052], [8.699, 10.322, 7.926], [7.333, 7.916, 9.616], [4.545, 3.722, 14.772], [8.553, 6.751, 16.98], [0.312, 6.562, 9.468], [1.806, 1.925, 9.508], [2.088, 3.343, 7.416], [8.756, 4.493, 10.528], [8.991, 0.377, 9.449], [4.895, 3.077, 9.247], [6.446, 2.806, 9.845], [3.508, 10.493, 15.811], [5.295, 6.881, 6.447], [3.492, 7.599, 15.631], [7.74, 0.462, 23.896], [7.411, 9.212, 22.083], [4.629, 5.652, 19.804], [2.009, 3.952, 18.304], [6.291, 5.681, 18.679], [10.18, 0.466, 23.846], [4.883, 9.218, 21.887], [0.846, 7.17, 15.892], [7.137, 3.87, 18.446], [1.049, 3.961, 22.372], [2.489, 3.96, 23.898], [4.93, 7.466, 23.845], [8.885, 5.712, 23.472], [3.319, 2.246, 17.917], [7.739, 3.961, 23.9], [2.162, 2.211, 22.084], [7.503, 0.5, 17.75], [5.041, 9.086, 16.248], [3.513, 3.945, 19.84], [7.14, 7.572, 18.432], [8.714, 0.523, 19.642], [2.49, 0.46, 23.898], [1.595, 9.1, 14.391], [3.447, 5.689, 17.927], [3.468, 0.462, 19.923], [7.412, 2.213, 22.085], [3.634, 5.711, 23.473], [3.635, 9.21, 23.472], [6.299, 3.963, 22.373], [0.633, 2.268, 18.228], [10.05, 5.746, 19.843], [9.827, 9.243, 19.777], [2.162, 9.212, 22.084], [8.774, 4.158, 19.63], [1.563, 3.863, 16.323], [8.501, 9.136, 18.081], [0.677, 0.423, 20.19], [6.056, 0.405, 16.235], [0.783, 3.927, 20.212], [5.916, 2.281, 18.07], [8.79, 7.33, 19.786], [4.643, 2.132, 19.759], [1.048, 0.462, 22.372], [8.885, 2.212, 23.474], [10.18, 3.967, 23.842], [10.134, 2.219, 21.888], [6.037, 7.637, 20.219], [7.74, 7.461, 23.897], [1.049, 7.462, 22.37], [8.885, 9.211, 23.472], [2.489, 7.46, 23.896], [10.133, 9.221, 21.886], [10.133, 5.72, 21.887], [4.689, 9.307, 19.799], [6.889, 4.685, 16.422], [5.952, 0.503, 20.256], [2.143, 7.39, 18.539], [2.162, 5.71, 22.083], [9.839, 2.226, 19.754], [6.299, 7.462, 22.372], [8.824, 0.356, 16.258], [6.298, 0.461, 22.371], [0.644, 8.973, 18.186], [7.412, 5.711, 22.086], [10.18, 7.467, 23.843], [0.846, 7.498, 20.242], [3.634, 2.211, 23.474], [4.884, 2.217, 21.889], [4.929, 3.966, 23.845], [4.93, 0.463, 23.844], [4.883, 5.72, 21.888], [5.334, 6.163, 13.556], [1.009, 7.385, 11.849], [5.927, 8.609, 14.528], [4.795, 5.699, 15.889], [7.697, 6.577, 14.512], [6.047, 3.774, 20.229], [3.502, 7.36, 20.002], [9.297, 4.605, 15.516], [3.402, 9.013, 18.071], [4.587, 2.004, 16.115], [0.756, 4.791, 14.578], [2.185, 3.623, 13.075], [5.862, 7.331, 16.828], [0.965, 0.375, 16.14], [4.171, 4.344, 12.659], [0.868, 5.733, 18.344], [2.0, 0.392, 18.323], [10.046, 2.247, 16.215], [8.503, 2.389, 17.886], [9.851, 8.83, 16.391]]}, "structure_after_r2SCAN": {"cell_angstrom": [10.5, 10.5, 29.0], "elements": "O Si O Si O O O Si Si Si Si O O O O O O O Si O O O O O O O O Si Si O O O Si Si Si Si O O O O O Si O Si Si O O Si O O O Si Si Si O O Si O O O O O O O O O O Si Si O O Si O O O Hf Hf O O O O Hf Hf O O Hf O O O Hf Hf O Hf O O O O O O Hf Hf Hf O Hf Hf O O O O O O O O O Hf Hf Hf O O O O Hf Hf O O O Hf O O Hf O Hf Hf O Hf O O O O Hf O O O O O Y O Eu O O O O O Eu Y O O O Y O Y Y O Y", "tags": "00011100100010000111001100100010110000110000111000011111110011111011111012211122112222122111112111222211121111111112222122222211112121212212222211111111111111111111", "positions_angstrom": [[5.39, 8.342, 5.733], [2.246, 3.444, 5.817], [2.34, 6.485, 7.801], [3.482, 8.864, 10.832], [8.798, 2.0, 9.485], [1.496, 6.51, 13.819], [1.194, 2.421, 5.1], [0.856, 8.887, 6.316], [7.941, 3.408, 9.546], [4.861, 2.137, 6.432], [2.404, 6.354, 6.172], [0.125, 1.775, 7.425], [0.048, -0.016, 9.776], [1.341, 10.381, 5.878], [5.27, 7.155, 8.049], [6.27, 3.005, 6.444], [5.158, 4.375, 8.292], [4.096, 3.346, 10.564], [1.403, 0.634, 10.371], [5.357, 9.308, 17.876], [3.773, 2.955, 5.525], [7.704, 4.504, 8.327], [8.065, 10.125, 10.555], [0.415, 5.316, 11.639], [3.962, 6.274, 5.803], [1.108, 8.76, 7.913], [2.453, 7.759, 10.082], [6.443, 4.4, 7.296], [5.823, 9.786, 6.347], [7.312, 9.922, 5.758], [7.048, 7.858, 12.038], [1.628, 7.661, 5.577], [1.742, -0.063, 14.921], [1.25, 2.099, 13.048], [0.986, 2.712, 8.405], [5.941, 8.342, 8.904], [6.418, 5.698, 6.304], [5.719, 9.681, 7.976], [2.744, 10.241, 10.352], [9.527, 8.124, 11.403], [4.353, 1.982, 7.983], [0.433, 1.247, 5.921], [5.031, 0.62, 5.873], [8.786, 10.09, 6.311], [8.047, 8.498, 10.926], [4.941, 8.665, 10.189], [3.092, 8.46, 12.303], [1.553, 7.498, 8.815], [9.752, 8.802, 6.048], [9.444, 0.815, 5.459], [1.853, 4.984, 5.482], [7.869, 5.604, 15.651], [10.274, 5.069, 10.168], [1.8, 7.648, 14.915], [0.994, 1.078, 11.854], [2.218, 1.219, 14.043], [6.364, 7.289, 13.403], [-0.14, 2.444, 13.792], [0.121, 3.906, 9.052], [8.699, 10.322, 7.926], [7.395, 7.949, 9.488], [4.263, 3.748, 14.594], [8.238, 6.618, 16.897], [0.307, 6.556, 9.464], [1.772, 1.94, 9.543], [2.088, 3.343, 7.416], [8.745, 4.485, 10.524], [8.988, 0.377, 9.43], [4.906, 3.046, 9.213], [6.454, 2.779, 9.809], [3.126, 10.252, 15.716], [5.295, 6.881, 6.447], [3.345, 7.605, 15.336], [7.088, 0.445, 23.58], [6.76, 9.195, 21.766], [3.984, 5.636, 19.495], [1.457, 3.955, 17.971], [5.512, 5.634, 18.139], [9.529, 0.45, 23.529], [4.231, 9.201, 21.57], [0.8, 7.533, 16.164], [6.574, 3.855, 18.152], [0.397, 3.945, 22.055], [1.837, 3.944, 23.582], [4.278, 7.449, 23.528], [8.234, 5.695, 23.155], [2.769, 2.201, 17.674], [7.088, 3.945, 23.584], [1.51, 2.195, 21.768], [6.964, 0.524, 17.491], [4.848, 9.061, 15.757], [2.892, 3.925, 19.532], [6.574, 7.536, 18.175], [8.095, 0.545, 19.349], [1.838, 0.444, 23.581], [1.286, 9.058, 14.159], [2.836, 5.691, 17.639], [2.886, 0.476, 19.703], [6.76, 2.196, 21.768], [2.982, 5.694, 23.156], [2.983, 9.193, 23.155], [5.647, 3.946, 22.057], [0.065, 2.308, 17.925], [9.429, 5.747, 19.523], [9.131, 9.268, 19.528], [1.51, 9.195, 21.767], [8.141, 4.174, 19.35], [1.19, 3.828, 15.972], [7.839, 9.125, 17.793], [0.02, 0.473, 19.933], [5.68, 0.424, 15.869], [0.128, 3.91, 19.935], [5.377, 2.259, 17.784], [8.152, 7.342, 19.534], [4.057, 2.107, 19.461], [0.396, 0.445, 22.056], [8.234, 2.195, 23.157], [9.529, 3.95, 23.526], [9.483, 2.202, 21.571], [5.409, 7.543, 19.882], [7.088, 7.445, 23.581], [0.398, 7.445, 22.053], [8.233, 9.195, 23.156], [1.838, 7.443, 23.58], [9.482, 9.204, 21.57], [9.481, 5.704, 21.57], [4.029, 9.264, 19.484], [6.635, 4.628, 16.156], [5.354, 0.478, 19.929], [1.462, 7.393, 18.26], [1.51, 5.693, 21.767], [9.261, 2.257, 19.454], [5.647, 7.445, 22.056], [8.395, 0.355, 16.069], [5.647, 0.444, 22.055], [-0.056, 9.058, 18.036], [6.76, 5.694, 21.769], [9.529, 7.45, 23.526], [0.195, 7.446, 19.949], [2.983, 2.194, 23.157], [4.232, 2.201, 21.573], [4.278, 3.949, 23.528], [4.278, 0.446, 23.528], [4.231, 5.704, 21.572], [5.245, 6.1, 13.254], [0.977, 7.481, 11.87], [5.796, 8.645, 14.093], [4.474, 5.633, 15.869], [7.585, 6.598, 14.345], [5.438, 3.825, 19.91], [2.885, 7.302, 19.719], [9.043, 4.55, 15.256], [2.626, 9.038, 17.992], [4.017, 1.928, 15.817], [0.399, 4.626, 14.08], [2.028, 3.485, 12.821], [5.745, 7.383, 16.328], [0.535, 0.325, 15.904], [4.064, 4.319, 12.513], [0.271, 5.652, 18.066], [1.385, 0.391, 18.153], [9.583, 2.232, 15.917], [7.953, 2.394, 17.603], [9.339, 8.859, 16.2]]}, "run_times": ["melt and quench of 2 cells with the learned potential PET-MAD, 64 runs (164 atoms): 2,312 to 5,777 s each on 4 vCPUs (AMD EPYC, Intel Xeon).", "r²SCAN relaxation in VASP, 128 runs (164 atoms): 1,114 to 4,416 s each on 16 vCPUs (AMD EPYC, Intel Xeon).", "HSE06 single point in VASP, 4 runs (164 atoms): 1,417 to 2,151 s each on 16 vCPUs (AMD EPYC)."]}